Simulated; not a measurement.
{"formula": "Sc6RuPd", "space_group": "I4/mmm", "property": "magnetic ground state among collinear orders", "method": {"name": "r²SCAN", "program": "dft", "known_error": "On metals with no moment on V to Ni or in an f shell in our tests, it told rightly whether a magnet has a net moment or is an antiferromagnet in 4 of 7, gave moments to 7 of 18 that have no magnetic order, and made weak magnets' moments several times too large. Its competing phases and elements may have used any of our builds. Put on one zero, their energies agreed within 0.13 meV per atom in nine of ten, but about one magnetic run in fifty ended in another state."}, "notes": ["The moments are spins alone, and a site's is that within a sphere whose radius is about 0.4 of its atom's shortest bond.", "A label such as Sc1 counts that element's sites, in the structure's order.", "The polarisation is averaged over about 0.1 eV.", "r²SCAN can give a metal moments that are too large, or that the real one lacks, and can choose the wrong order."], "caution": "Some of these results are doubtful; see the notes after them.", "values": {"magnetic_order": "ferromagnetic", "kind_of_order_is_decided_in_this_method": true, "net_moment_μB_per_formula_unit": 3.62, "magnetisation_T": 0.25, "site_moments_μB": {"Sc1": 0.71, "Sc2": 0.19, "Pd": 0.08}, "spin_polarisation_at_fermi_level_percent": 54, "list_of_orders": [{"order": "parallel spins", "energy_meV_per_magnetic_atom": 0}, {"order": "the ground state's order", "energy_meV_per_magnetic_atom": 14.4}, {"order": "spins opposed in half of the Sc1–Sc1 pairs at 3.30 Å and all at 4.66 Å (0.5 μB on Sc)", "energy_meV_per_magnetic_atom": 53}]}, "structure": {"cell": {"a": 4.663, "c": 15.563}, "sites": [["Sc", "4e", 0, 0, 0.2465], ["Sc", "8g", 0, 0.5, 0.0999], ["Ru", "2a", 0, 0, 0], ["Pd", "2b", 0, 0, 0.5]], "relaxed_in": "r²SCAN", "starting_structure": "a calculated one from the Alexandria database"}, "ground_state": {"method": "r²SCAN", "program": "dft", "energy_above_hull_meV_per_atom": 74}, "notes_on_the_results": {"notes": ["By their coarse meshes of k-points, the list's energies can be several meV off.", "This is the lowest state found from ten collinear starts. The list's distances and energies, per magnetic atom, are from rougher runs with fewer k-points, on the structure relaxed from parallel spins. With the two compared states relaxed and with the full k-points, the best other state of short period lies 21 meV per magnetic atom higher. An order that turns over less often, as with two layers up and two down, or unevenly, as with one spin in four, lies closer to parallel spins, at +14.9 meV per magnetic atom with the full k-points, but isn't counted as the best other state. The list leaves out further states, from +23 up. The atoms that count as magnetic here are 1/3 of the Sc."]}}